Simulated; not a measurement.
{"property": "adsorption energy", "adsorbate": "CF4", "adsorbate_name": "carbon tetrafluoride", "adsorbate_formula": "CF4", "surface": "bare Cu(100)", "series": ["Adsorption of the fluoromethanes on bare Cu(100), changing the number of F", "Adsorption of the fluorocarbons on bare Cu(100), changing the carbon frame", "Adsorption of compounds of C on bare Cu(100), changing the ligands"], "definition": "The energy of the slab with one adsorbate, less those of the relaxed clean slab and the free adsorbate, so that a negative one means binding. It has no zero-point, thermal or spin–orbit term.", "method": "Plane-wave PAW DFT, with a dipole correction and Gaussian smearing of 0.2 eV, extrapolated to none. r²SCAN+rVV10 relaxed the slabs at a cutoff of 570 eV with a shifted 2×2 mesh, and their energies are single points with a shifted 4×4 mesh. rev-vdW-DF2 and vdW-DF2 each relaxed the lowest structure and its references again, with no search of its own (so a looser form may be lower in it) and with the slab scaled to its own lattice, at 510 eV (570 for vdW-DF2). The free adsorbate is in a box, at Γ with 0.01 eV of smearing. The DFT code's cutoffs are the middle of a smooth edge, and its single points have its search for lower electronic states. The slab's runs have no spin.", "slab": "The slab was cut from the bulk crystal, with 4 atomic layers. The lowest 2 are held at the bulk's places. Its cell has 64 Cu, and one adsorbate on one side, which is 0.99 per nm².", "search": "The learned potential PET-MAD with D3 and another learned potential proposed poses from 208 starts and 48 further moves. DFT took a few steps in 10 trials, and went on to relax 4. The search was for the whole molecule, and didn't look for its reactions, whose products may lie much lower. Starts were put in contact, so a barrier may lie between the gas and a structure here.", "known_errors": "Against 16 measured energies of NH₃ and small organic molecules on Cu, Ag, Au and Pt, r²SCAN+rVV10 failed our check. It missed them by 0.22 eV on average (31% of their mean), always binding too strongly, and changes between like cases by 0.22 eV (42%). The other methods' errors in the energies were 11% in rev-vdW-DF2, 34% in vdW-DF2 and 55% in RPBE (4 cases). None of those adsorbates had F. Against the RPA on its own structures, on Cu, Ru, Mo and TiN, r²SCAN+rVV10 bound molecules more strongly by 0.42 eV on average (44%, in 38 cases), and atoms and radicals by 0.45 eV (12%, in 17). rev-vdW-DF2 did so by 21% and 13%. In 70 random cases, two searches that were at least as thorough as this one differed by over 0.05 eV in five (by up to 1.2 eV, or about 50%), and in a sixth only one of them found a minimum with the molecule whole. So a lower structure is missed in a few per cent or more. In 25 cases, 1.3 to 2 times the area moved the energy by 0.02 eV on average (1%), and 0.19 at most. On ten metallic faces two more held layers moved CO's and O's energies by 0.06 eV on average (2%), and by 0.13 at most.", "adsorption_energy_eV": {"r²SCAN+rVV10": -0.21, "rev-vdW-DF2": -0.13, "vdW-DF2": -0.16}, "agreement": "The 3 functionals agree on the sign. They span 0.08 eV, or 38% of r²SCAN+rVV10's value.", "in_r²SCAN+rVV10": {"geometry": {"about": "A bond here is a distance within 0.4 Å of the sum of two covalent radii, or 0.3 Å with H.", "binding": "No atom of it is within bonding distance of the surface, and it has no ordinary hydrogen bond.", "pair_that_comes_nearest_to_a_bond_ang": {"adsorbate F to surface Cu": 3.13}, "height_of_its_lowest_F_over_the_outermost_Cu_ang": 3.12, "its_most_changed_bonds_free_and_adsorbed_ang": {"C–F": [[1.324, 1.326], [1.324, 1.322], [1.324, 1.326], [1.324, 1.325]]}, "largest_move_in_the_slab_but_for_H_ang": {"Cu": 0.0}, "shortest_distance_to_its_periodic_images_ang": 7.93}, "parts_of_the_energy_eV": {"straining_the_slab": 0.0, "straining_the_adsorbate": 0.0, "joining_the_two_in_those_shapes": -0.21}, "rVV10's_term_within_the_whole_eV": -0.16, "bader_charges_e": {"net_on_the_adsorbate's_atoms": -0.05}, "dipole_of_the_free_adsorbate_debye": 0.0, "work_function_clean_and_covered_eV": [4.66, 4.53], "d_band_centre_of_the_clean_site_from_the_fermi_level_eV": {"Cu": -2.5}, "vibrations": {"about": "Harmonic and unscaled. The slab is fixed. Modes against the surface are rough, and those under 100 cm⁻¹ aren't listed.", "free_per_cm": [1242, 1238, 1238, 901, 623, 623, 623, 429, 429], "adsorbed_per_cm": [1243, 1218, 1214, 897, 620, 620, 619, 428, 428], "change_of_zero_point_energy_on_adsorption_eV": 0.0}, "structure": {"about": "In Å, from the slab's nearest atom, with z along the outward normal.", "cell_ang": [[10.07, 0.0, 0.0], [0.0, 10.07, 0.0], [0.0, 0.0, 22.0]], "adsorbate": ["C -1.19 0.87 3.59", "F -0.20 0.12 3.13", "F -1.18 0.84 4.91", "F -1.02 2.12 3.18", "F -2.34 0.41 3.14"], "nearest_atoms_of_the_slab": ["Cu 0.00 0.00 0.00", "Cu -2.52 0.00 0.00", "Cu 0.00 2.52 0.00", "Cu -2.52 2.52 0.00", "Cu 0.00 -2.52 0.00", "Cu 2.52 0.00 0.00", "Cu -5.04 0.00 0.00", "Cu -2.52 -2.52 0.00", "Cu 0.00 5.04 0.00", "Cu -2.52 5.04 0.00"]}}, "as_the_other_functionals_relaxed_it": {"rev-vdW-DF2": {"lattice_longer_by_percent": 1.3, "distance_from_its_F_to_Cu_ang": 3.4}, "vdW-DF2": {"lattice_longer_by_percent": 5.4, "distance_from_its_F_to_Cu_ang": 3.39}}, "orbital_levels_from_the_vacuum_eV": {"about": "An empty level within 1.2 eV of the vacuum is left out.", "r²SCAN+rVV10": {"free_adsorbate": {"highest_filled": -10.92}}}, "runs_below": "They are those on the slab with its adsorbate, and any that ran out of memory. The references' had like inputs, and are left out with their warnings. The first steps were stopped after six on purpose, which the DFT code can call a failure.", "run_times": ["relaxations with a learned potential, and not DFT (69 atoms): 19 s on one shared H100.", "search for poses with the learned potential PET-MAD-S 1.6.0 and D3 (69 atoms): 917 s on 16 vCPUs (AMD EPYC).", "r²SCAN+rVV10 first steps from several poses in the DFT code, 3 runs (69 atoms): 317 to 1,962 s each on 8 vCPUs (AMD EPYC, Intel Xeon).", "r²SCAN+rVV10 relaxation, 4 runs (69 atoms): 100 to 1,027 s each on 8 vCPUs (AMD EPYC, Intel Xeon).", "r²SCAN+rVV10 forces at displaced structures, for vibrations, in the DFT code (69 atoms): 2,147 s on 8 vCPUs (Intel Xeon).", "r²SCAN+rVV10 single point (69 atoms): 296 s on 16 vCPUs (AMD EPYC).", "rev-vdW-DF2 relaxation (69 atoms): 365 s on 8 vCPUs (AMD EPYC).", "rev-vdW-DF2 single point (69 atoms): 51 s on 16 vCPUs (AMD EPYC).", "vdW-DF2 relaxation (69 atoms): 225 s on 8 vCPUs (Intel Xeon).", "vdW-DF2 single point (69 atoms): 128 s on 16 vCPUs (Intel Xeon)."]}